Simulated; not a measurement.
{"formula": "Ge2P2S6", "space_group": "P2_1/c", "property": "refractive index and optical absorption", "method": {"name": "r²SCAN by independent particles, moved to HSE06's gap, without excitons, local fields, phonons or spin–orbit coupling", "program": "dft", "known_error": "In our tests on 54 crystals with direct gaps over 1.2 eV, it missed the refractive index measured below the gap by 3% on average, while Abbe numbers were about a quarter too high, and absorption near the edge was often only half the measured."}, "notes": ["Local fields, which are strong in a molecule or a molecular ion, would lower the index most along its bonds, and can halve the birefringence.", "The onsets share the error of HSE06's gap. In our tests on 150 semiconductors to which it gave 1 to 4 eV, HSE06 missed the measured gap by 0.3 eV on average, and was up to about 1 eV too narrow in ionic ones.", "Coordinates of k are in the reciprocal axes of the conventional cell.", "The remaining notes are on the crystal's structure and ground state.", "The gap in r²SCAN is typically 20 to 30% too narrow, by our tests."], "values": {"refractive_index_at_long_wavelengths": 2.6, "electronic_permittivity": 6.77, "refractive_index_at_589_nm": 2.8, "refractive_index_at_589_nm_by_polarisation": {"along b": 2.73, "nearly perpendicular to the ab plane": 2.77, "at 8° from a": 2.91}, "birefringence_at_long_wavelengths": 0.148, "birefringence_at_589_nm": 0.18, "abbe_number": 9.9, "onset_of_direct_absorption_at_1_per_μm_eV": 3.07, "onset_above_band_gap_eV": 0.27, "onset_of_direct_absorption_at_10_per_μm_eV": 3.26, "direct_absorption_at_589_nm_per_μm": 0, "efficiency_of_an_ideal_solar_cell_0.5_μm_thick_by_direct_absorption_percent": 3.8}, "structure": {"cell": {"a": 6.346, "b": 7.65, "c": 11.441, "beta": 123.63}, "sites": [["Ge", "4e", 0.2522, 0.1827, 0.2061], ["P", "4e", 0.3734, 0.6021, 0.4231], ["S", "4e", 0.1416, 0.0094, 0.732], ["S", "4e", 0.1818, 0.6905, 0.5076], ["S", "4e", 0.4017, 0.2006, 0.5665]], "relaxed_in": "r²SCAN", "starting_structure": "a guess, made by putting other elements into another crystal's structure, and relaxing or resizing it with learned potentials"}, "ground_state": {"method": "r²SCAN", "program": "dft", "energy_above_hull_meV_per_atom": 46, "magnetic_order": "none"}, "notes_on_the_results": {"notes": ["Every transition is moved up by 0.53 eV, which makes the least direct gap 2.80 eV, as in HSE06. That is also its band gap.", "The transition across r²SCAN's least direct gap, at the zone-boundary point k = (0.5, 0, 0), is forbidden or nearly so: its Kane energy 2|p|²/m is under 0.01 eV. The first transition at that point whose mean Kane energy is 1 eV or more lies 0.62 eV higher.", "Some polarisation reaches 1 per μm at 3.04 eV, and at 3.15 eV all of them do, a spread of 0.11 eV. The first polarisation lies along b and the last at 15° from c, 90° apart.", "Up to 10 eV, the mean ε₂, smoothed by 0.1 eV, has peaks of 11 at 5.2 eV and 6.0 at 8.5 eV.", "Sunlight (AM1.5G) offers 3.1 mA/cm² above the band gap of 2.80 eV, of which a film 500 nm thick on a mirror, with no reflection at its front, absorbs 1.7. With only the radiative loss of a perfect absorber with that gap, a film's efficiency would be 3.8%.", "The remaining notes are on the crystal's structure and ground state.", "Another structure of this formula, one built by analogy with a form of SnPS₃, in space group Pc, whose strongest bonds, judged by their lengths, form layers, lies 19 meV per atom below the crystal."]}, "run_times": {"this_property": ["HSE06 single point with band energies (20 atoms, 24 k-points, bands at 5 k-points): 32 s on 16 vCPUs (AMD EPYC).", "r²SCAN single point with independent-particle optics, 2 runs (20 atoms, 36 k-points): 26 s (1 k-point for the optics, 34 empty bands) and 8.3 min (86 empty bands, k·p interpolation between the k-points) on 4 vCPUs (AMD EPYC).", "Together these used 43 vCPU-minutes."]}}